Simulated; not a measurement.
{"formula": "Na2Mg(H2P2O7)2·4H2O", "space_group": "P2_1/m", "property": "spin–orbit splittings at the band edges", "method": {"name": "r²SCAN with spin–orbit coupling", "program": "dft", "known_error": "In our tests on 11 semiconductors with no atom heavier than tellurium, r²SCAN's split-off energies were typically 5% under the measured ones (in Carrier and Wei, arXiv:cond-mat/0403409), while its gaps are usually too narrow, and its spin splittings have had only one test against measurement (Sakano et al., arXiv:1205.3005)."}, "notes": ["The bands, and so the gap, were made self-consistent with spin–orbit coupling, with no atom moved.", "The crystal has an inversion, which with time reversal keeps every level twofold, so no band's spins are split.", "The remaining notes are on the crystal's structure and ground state.", "The gap in r²SCAN+rVV10 is typically 20 to 30% too narrow, by our tests."], "structure": {"cell": {"a": 7.871, "b": 11.446, "c": 8.982, "beta": 113.98}, "sites": [["Na", "2e", 0.0174, 0.25, 0.0547], ["Na", "2e", 0.7692, 0.25, 0.5905], ["Mg", "2e", 0.4802, 0.25, 0.2387], ["H", "4f", 0.0622, 0.1832, 0.3776], ["H", "4f", 0.1227, 0.1817, 0.798], ["H", "4f", 0.1637, 0.5179, 0.8317], ["H", "4f", 0.2461, 0.505, 0.3686], ["H", "4f", 0.3821, 0.1822, 0.4825], ["H", "4f", 0.3727, 0.6836, 0.9656], ["P", "4f", 0.2997, 0.5117, 0.1459], ["P", "4f", 0.2985, 0.4993, 0.6614], ["O", "2e", 0.0527, 0.25, 0.8042], ["O", "2e", 0.4447, 0.25, 0.4601], ["O", "2e", 0.5543, 0.25, 0.0428], ["O", "2e", 1.009, 0.25, 0.3078], ["O", "4f", 0.1494, 0.0283, 0.7301], ["O", "4f", 0.1962, 0.5803, 0.9921], ["O", "4f", 0.2475, 0.5632, 0.2834], ["O", "4f", 0.2536, 0.0734, 0.5101], ["O", "4f", 0.2859, 0.119, 0.139], ["O", "4f", 0.3224, 0.6268, 0.6409], ["O", "4f", 0.4861, 0.0495, 0.8038]], "relaxed_in": "r²SCAN+rVV10", "starting_structure": "a measured one from the Crystallography Open Database"}, "values": {"r²SCAN_gap_without_the_coupling_eV": 6.05, "r²SCAN_gap_with_the_coupling_eV": 6.05, "valence_top_at": "Γ", "conduction_bottom_at": "Γ", "valence_spin_splitting_meV": 0, "valence_spin_splitting_coefficient_α_eV_Å": 0, "conduction_spin_splitting_meV": 0, "conduction_spin_splitting_coefficient_α_eV_Å": 0}, "ground_state": {"method": "r²SCAN+rVV10", "program": "dft", "energy_above_hull_meV_per_atom": 13, "magnetic_order": "none"}, "notes_on_the_results": {"notes": ["Without the coupling, neither edge is a threefold level that lies clear of the other bands, so no split-off energy is given."]}, "run_times": {"this_property": ["r²SCAN single point, 2 runs (74 atoms): 11 s (20 k-points) and 18 s (60 k-points) on 16 vCPUs (AMD EPYC).", "r²SCAN single point with band energies, 2 runs (74 atoms, 20 k-points): 13 s (bands at 5 k-points) and 36 s (bands at 62 k-points) on 16 vCPUs (AMD EPYC).", "r²SCAN+SOC single point with band energies (74 atoms, 20 k-points, with a search for the band edges over many further k-points): 58 s on 16 vCPUs (AMD EPYC).", "Together these used 36 vCPU-minutes."]}}